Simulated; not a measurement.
{"formula": "Rb3Co2F7", "space_group": "I4/mmm", "property": "magnetic ground state among collinear orders", "method": {"name": "r²SCAN+U (U = 2.3 eV on Co)", "program": "our DFT code", "known_error": "On oxides and halides with a U in our tests, it told rightly whether a magnet has a net moment or is an antiferromagnet in 158 of 184, missed measured ordered moments by 0.3 μB on average, and gave an order to 10 of 11 that really have none. Its competing phases and elements may have used any of our builds. Put on one zero, their energies agreed within 0.13 meV per atom in nine of ten, but about one magnetic run in fifty ended in another state."}, "notes": ["The moments are spins alone, and a site's is that within a sphere whose radius is about 0.4 of its atom's shortest bond.", "A label such as F2 counts that element's sites, in the structure's order.", "In our tests on five chlorides and bromides, the gap in r²SCAN with a U was up to 1.5 eV too narrow. We have tested no fluoride, whose gap may be several eV too narrow."], "caution": "Some of these results are doubtful; see the notes after them.", "structure": {"cell": {"a": 4.131, "c": 21.954}, "sites": [["Rb", "2a", 0, 0, 0], ["Rb", "4e", 0, 0, 0.1848], ["Co", "4e", 0, 0, 0.406], ["F", "2b", 0, 0, 0.5], ["F", "4e", 0, 0, 0.3137], ["F", "8g", 0, 0.5, 0.0937]], "relaxed_in": "r²SCAN+U (U = 2.3 eV on Co)", "starting_structure": "a calculated one from the Alexandria database"}, "values": {"magnetic_order": "antiferromagnetic", "kind_of_order_is_decided_in_this_method": true, "net_moment_μB_per_formula_unit": 0.0, "site_moments_μB": {"Co": [2.63, -2.63], "F2": [0.03, -0.03]}, "list_of_orders": [{"order": "the ground state's order (spins opposed in all of the Co–Co pairs at 4.14 Å and half at 7.44 Å)", "energy_meV_per_magnetic_atom": -36}, {"order": "spins opposed in 4/5 of the Co–Co pairs at 4.14 Å and half at 7.44 Å", "energy_meV_per_magnetic_atom": -30}, {"order": "spins opposed in 3/5 of the Co–Co pairs at 4.14 Å and half at 7.44 Å", "energy_meV_per_magnetic_atom": -22}, {"order": "spins opposed in 2/5 of the Co–Co pairs at 4.14 Å and half at 7.44 Å", "energy_meV_per_magnetic_atom": -15.6}, {"order": "parallel spins", "energy_meV_per_magnetic_atom": 0}]}, "ground_state": {"method": "r²SCAN+U", "program": "our DFT code", "energy_above_hull_meV_per_atom": 0}, "repeats": [{"of": "relaxation and ground state", "report": ["It gave no result. VASP couldn't repeat the calculation. The electrons did not reach self-consistency."], "run_times": {"this_calculation": ["The learned potential PET-OMat, finite-difference Hessian to precondition DFT's relaxation (24 atoms): 8 s on 4 vCPUs (AMD EPYC).", "VASP, r²SCAN+U relaxation, with its SCF unconverged, 2 runs (24 atoms, 112 k-points, spin-polarised): 7.2 to 8.0 h each on 32 vCPUs.", "VASP, check of an input that wasn't run, unfinished: 2 s on 32 vCPUs (Intel Xeon).", "Together these used 487 vCPU-hours."]}}], "notes_on_the_results": {"notes": ["By their coarse meshes of k-points, the list's energies can be several meV off.", "Spins are opposed in all of the Co–Co pairs at 4.13 Å and in none at 5.84 Å. The pairs that F bridges at over 140° are Co–F–Co at 4.13 Å (179 to 180°), all opposed.", "This is the lowest state found from 13 collinear starts. The list's distances and energies, per Co, are from rougher runs with fewer k-points, on the structure relaxed from parallel spins. With the two compared states relaxed and with the full k-points, this state lies 36 meV per Co below parallel spins. The list leaves out further states, from −6.4 up.", "The electrons with a U may settle in several states, and this is the lowest that a search found in this cell. The orbitals with a U have less symmetry than the starting structure, and the atoms were free to follow. A run that starts from free atoms' orbitals, with high parallel spins, ends instead in another insulating state. That lies 36 meV per atom above the lowest state that a search of the orbitals finds, with both on a starting guess that a learned potential had relaxed and DFT hadn't."]}}